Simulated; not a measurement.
{"formula": "SrCaZn", "space_group": "P4/mmm", "property": "orbital make-up of the electronic states", "method": {"name": "r²SCAN, with Löwdin's projections of the states", "program": "our DFT code", "known_error": "In our tests on 61 crystals, our DFT code and VASP agreed within 0.05 eV on a centre and 1 point on a share nine times in ten, but another choice of orbitals often changes a share by 10 to 60% of itself, and typically moves a centre by 0.1 eV, or by 0.3 for an early metal's d and 0.7 for a metal's p."}, "notes": ["Our DFT code projects the states on free atoms' orbitals, made orthogonal by Löwdin's method, and our own script averages over energy, so counts and shares are approximate.", "A shell's centre is the mean energy of the middle 80% of its filled states, over all its element's atoms, and its marks are the means around their 10% and 90% points. Its count includes its share of the bonds, so a formally empty shell has one too.", "In our tests against measurement (in arXiv:1505.05245 and arXiv:2007.11150), r²SCAN put the d states of Zn and Cd 1.6 to 3.2 eV too high.", "Energies are from the Fermi level, and states are counted down to −17 eV. A shell may have gaps between its marks, so its centre is a mean and needn't be a level. Weight in a distant band can pull a mark far out, and the centre too.", "Densities of states are of both spins, and are converged to about 5%, except beside narrow peaks and in dips. Those at the Fermi level are averaged over about 0.1 eV, so beside a steep edge they take in its tail.", "The rest of the states lies in shells that aren't named, such as most elements' outer s, or in no orbital, as between the atoms. Most metals' empty p shells aren't projected on, so their neighbours' counts and shares take in part of that weight.", "The empty d shells of Sr and Ca are projected on for the shares, and not for the counts.", "The d shells of Sr and Ca are wide enough to take in part of the neighbours' states, so their weight at the Fermi level can be too high."], "values": {"filled_shells": {"Zn 3d": {"electrons_per_atom": 10.0, "centre_eV": -7.11, "lower_mark_eV": -7.2, "upper_mark_eV": -7.1}}, "states_at_the_fermi_level_per_eV_per_atom": 0.76, "mean_states_per_eV_per_atom_in_ranges_from_the_fermi_level": {"−1.5 to 0 eV": 0.67, "−0.3 to 0 eV": 1.0, "0 to 0.3 eV": 0.71, "0 to 1.5 eV": 0.8}, "shares_at_the_fermi_level_percent": {"Sr 4d": 41, "Ca 3d": 27, "the rest": 31}, "states_at_the_fermi_level_per_eV_per_atom_of_its_element": {"Sr 4d": 0.94, "Ca 3d": 0.63, "Zn 3d": 0.006}}, "structure": {"cell": {"a": 3.835, "c": 13.748}, "sites": [["Sr", "2g", 0, 0, 0.3617], ["Ca", "2h", 0.5, 0.5, 0.1262], ["Zn", "1a", 0, 0, 0], ["Zn", "1d", 0.5, 0.5, 0.5]], "relaxed_in": "r²SCAN", "starting_structure": "a calculated one from the Open Quantum Materials Database"}, "ground_state": {"method": "r²SCAN", "program": "our DFT code", "energy_above_hull_meV_per_atom": 31, "magnetic_order": "none"}, "notes_on_the_results": {"notes": ["Within 1.5 eV of the Fermi level the density of states, per eV and atom and averaged over about 0.1 eV, is highest (1.40) at the upper end of that range. Within 1.5 eV of the Fermi level it is lowest (0.40) at −1.10 eV."]}, "run_times": {"this_property": ["Our DFT code, r²SCAN single point with density of states, 2 runs (6 atoms, 243 k-points, 1,445-point k-mesh for the density of states): 21 to 32 s each on 4 vCPUs (AMD EPYC).", "Of these, the runs added for the analysis of the shells (methods run: r²SCAN) used 2.1 vCPU-minutes.", "Of these, the runs added for the analysis of the Fermi level (methods run: r²SCAN) used 84 vCPU-seconds.", "A calculation may also rest on runs that weren't added for it."]}}